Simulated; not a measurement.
{"formula": "Pt3Ga5Si", "space_group": "C2/c", "property": "band gap", "method": {"name": "HSE06, without phonons or spin–orbit coupling", "program": "dft", "known_error": "In our tests HSE06 closed several narrow gaps, of up to 0.3 eV, and an optical one of 0.75 eV. A zero can also be false where the real crystal has a lower symmetry."}, "structure": {"cell": {"a": 13.161, "b": 5.924, "c": 8.345, "beta": 108.77}, "sites": [["Pt", "4a", 0, 0, 0], ["Pt", "8f", 0.1583, 0.4839, 0.3293], ["Ga", "4e", 0, 0.7536, 0.25], ["Ga", "8f", 0.1679, 0.2509, 0.5893], ["Ga", "8f", 0.1702, 0.2445, 0.0803], ["Si", "4e", 0, 0.2348, 0.25]], "relaxed_in": "r²SCAN", "starting_structure": "a calculated one from the Alexandria database"}, "values": {"band_gap_eV": 0.0, "band_gap_with_spin_orbit_eV": null}, "ground_state": {"method": "r²SCAN", "program": "dft", "energy_above_hull_meV_per_atom": 1, "band_gap_eV": 0.0, "band_gap_with_spin_orbit_eV": 0.0, "magnetic_order": "none"}, "notes_on_the_results": {"notes": ["HSE06 with spin–orbit coupling wasn't run, since so plain a metal would have no gap with it either."]}, "run_times": {"this_property": ["HSE06 single point with band energies (18 atoms, 50 k-points, bands at 12 k-points): 37 s on 16 vCPUs (AMD EPYC)."]}}